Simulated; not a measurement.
{"formula": "Pu2MnSi2", "space_group": "C2/m", "property": "Bader charges", "method": {"name": "r²SCAN, with Bader's analysis of the density", "program": "our DFT code", "known_error": "In our tests on over 100 crystals, our DFT code's and VASP's mean charges of an element differed by 0.01 e in the median, and by about 0.3 e at most, in perchlorates, where our DFT code's match a calculation with all the electrons."}, "notes": ["Sites are numbered by element in the order of the structure's list, and are given only where an element's atoms differ by 0.05 e or more.", "A Bader charge is not an oxidation state: in a salt it's usually smaller, and in an alloy it also counts how the atoms share the space.", "Our own script averages the atoms' charges, and gives any maximum of the density on a bond between two like atoms of a non-metal or metalloid to those atoms.", "Electrons between the atoms, as in an electride, count as an atom's unless the density has a maximum there.", "The values leave out spin–orbit coupling.", "The remaining notes are on the crystal's structure and ground state.", "A partly filled 5f shell has several states in r²SCAN, and a calculation can end in one that is up to 0.1 eV per atom above the lowest, with another gap and another ranking of the magnetic orders. In our tests, r²SCAN's volumes for metals with moments on plutonium ran from 6% too small to 10% too large.", "The ground state's moments on plutonium are the spins alone, without the orbital moments that spin–orbit coupling brings. The real moments on plutonium, and their order, may be quite different, and in many such metals they vanish.", "DFT can miss strong correlation in the 5f bands of plutonium, so the real states at the Fermi level may be quite different.", "r²SCAN can give a metal moments that are too large, or that the real one lacks, and can choose the wrong order."], "caution": "The crystal's structure or ground state is in some doubt; see the notes after the results.", "structure": {"cell": {"a": 10.689, "b": 4.279, "c": 10.528, "beta": 122.39}, "sites": [["Pu", "4i", 0.0937, 0, 0.3988], ["Pu", "4i", 0.322, 0, 0.8117], ["Mn", "4i", 0.3551, 0, 0.1279], ["Si", "4i", 0.0712, 0, 0.9382], ["Si", "4i", 0.3787, 0, 0.3848]], "relaxed_in": "r²SCAN", "starting_structure": "a calculated one from the Alexandria database"}, "values": {"mean_charges_e": {"Pu": 1.05, "Mn": 0.26, "Si": -1.18}, "charges_of_unlike_sites_e": {"Si1": -1.11, "Si2": -1.25}, "mean_basin_volumes_Å3": {"Pu": 22.3, "Mn": 14.6, "Si": 21.2}}, "ground_state": {"method": "r²SCAN", "program": "our DFT code", "energy_above_hull_meV_per_atom": 0, "magnetic_order": "ferrimagnetic", "kind_of_order_is_decided_in_this_method": false}, "notes_on_the_results": {"notes": ["The remaining notes are on the crystal's structure and ground state.", "The magnetic order is undecided, since the lowest states are too close to rank with confidence."]}, "run_times": {"this_property": ["Our DFT code, r²SCAN single point with Bader charges (10 atoms, 576 k-points, spin-polarised): 2.4 min on 16 vCPUs (Intel Xeon)."]}}